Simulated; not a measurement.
{"formula": "C13H7Cl3O2", "space_group": "P-1", "property": "effective masses", "method": {"name": "r²SCAN+rVV10 without spin–orbit coupling or phonons, as the bare bands' conductivity masses, averaged over each edge's carriers at 300 K", "program": "The DFT code and BoltzTraP2 26.3.1"}, "notes": ["A carrier's mass is the harmonic mean over directions.", "The distance to the next band is the least at one k-point, among the states within 0.1 eV of the edge.", "A density-of-states mass gives the effective density of states at 300 K, and can lie under the conductivity mass where a band isn't parabolic.", "Values are capped at 50 mₑ. A heavier mass is only rough, and the interpolation's noise can make it far too light.", "Coordinates of k are in the reciprocal axes of the conventional cell.", "The remaining notes are on the crystal's structure and ground state.", "In a crystal of molecules, the gap in r²SCAN+rVV10 was typically 35 to 45% narrower than by G₀W₀ in our tests."], "values": {"electron_mass_mₑ": 9.8, "electron_masses_by_direction_mₑ": {"at 19° from [1−1−1]": 4.9, "at 18° from [111]": 13, "at 18° from [01−1]": 41}, "electron_density_of_states_mass_mₑ": 8.6, "effective_density_of_conduction_states_at_300_K_per_cm3": 6.3e+20, "conduction_bottom_at": "zone-boundary point k = (0, 0.5, 0)", "distance_to_the_next_conduction_band_eV": 0.01, "hole_mass_mₑ": 6.6, "hole_masses_by_direction_mₑ": {"along a": 2.4, "at 8° from the normal to the ac plane": 46, "at 14° from c": "over 50"}, "hole_density_of_states_mass_mₑ": 7.6, "effective_density_of_valence_states_at_300_K_per_cm3": 5.3e+20, "valence_top_at": "zone-boundary point k = (0.5, −0.5, 0)", "distance_to_the_next_valence_band_eV": 0.08}, "structure": {"cell": {"a": 7.074, "b": 7.857, "c": 11.583, "alpha": 95, "beta": 100.4, "gamma": 106.04}, "sites": [["C", "2i", 0.0211, 0.3648, 0.1085], ["C", "2i", 0.0776, 0.2555, 0.0297], ["C", "2i", 0.1032, 0.6171, 0.2705], ["C", "2i", 0.1672, 0.4965, 0.1922], ["C", "2i", 0.2264, 0.0411, 0.5969], ["C", "2i", 0.2244, 0.8782, 0.5385], ["C", "2i", 0.2542, 0.1897, 0.5381], ["C", "2i", 0.2495, 0.8631, 0.422], ["C", "2i", 0.2841, 0.1789, 0.4228], ["C", "2i", 0.2825, 0.0156, 0.3661], ["C", "2i", 0.2815, 0.2799, 0.0351], ["C", "2i", 0.3712, 0.5187, 0.1957], ["C", "2i", 0.4295, 0.4107, 0.117], ["H", "2i", 0.0336, 0.8474, 0.0353], ["H", "2i", 0.1369, 0.6519, 0.8944], ["H", "2i", 0.2022, 0.05, 0.6866], ["H", "2i", 0.2493, 0.3152, 0.5824], ["H", "2i", 0.3084, 0.2947, 0.3769], ["H", "2i", 0.4124, 0.5711, 0.8802], ["H", "2i", 0.4846, 0.6227, 0.2589], ["O", "2i", 0.0609, 0.3602, 0.7436], ["O", "2i", 0.2577, 0.7053, 0.3652], ["Cl", "2i", 0.1883, 0.6912, 0.6095], ["Cl", "2i", 0.327, 0.9979, 0.2244], ["Cl", "2i", 0.3527, 0.1393, 0.9395]], "relaxed_in": "r²SCAN+rVV10", "starting_structure": "a measured one from the Crystallography Open Database"}, "ground_state": {"method": "r²SCAN+rVV10", "program": "dft", "energy_above_hull_meV_per_atom": 270, "magnetic_order": "none"}, "notes_on_the_results": {"notes": ["Holes, whose edge lies at the zone-boundary point k = (0.5, −0.5, 0): 2.36 mₑ along a, 45.9 at 8° from the normal to the ac plane and 100 at 14° from c, with a harmonic mean of 6.59. Their density-of-states mass, with all bands and valleys, is 7.61 mₑ. At the edge's own wavevector, the next band lies 0.22 eV lower. Among the states within 0.1 eV of the edge, that vertical distance falls to about 0.08 eV."], "on_the_method": {"known_error": "We have no test on crystals of molecules or on bands as narrow as its electrons' and holes', whose masses depend strongly on the functional, and whose real carriers often hop as small polarons."}}, "run_times": {"this_property": ["r²SCAN+rVV10 single point with band energies, 4 runs (50 atoms, 18 k-points): from 16 s (bands at 50 k-points) to 47 s (bands at 320 k-points) on 16 vCPUs (AMD EPYC), summing to 2.2 min.", "BoltzTraP2, band interpolation and Boltzmann transport (50 atoms, 8 bands, 311 irreducible k-points): 4 s on 4 vCPUs (Intel Xeon).", "Together these used 36 vCPU-minutes."]}}